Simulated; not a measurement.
{"material": "amorphous SiO₂/largely crystalline HfO₂ with an oxide layer of 50% Ba and 50% P", "family": "dipole layers between amorphous silica and largely crystalline hafnia", "design": {"dopant": "P", "codopant": "Ba", "share": 50}, "added_cations_1e14_per_cm2": {"Ba": 3.63, "P": 3.63}, "method": "Learned potentials made this structure. NEP89 quenched the two films, and PET-MAD relaxed them, and then, with every mass set to 25 u, melted the middle of the stack at 5000 K, held it at 3200 K for 4.5 ps, cooled it to 1400 K in 9 ps and then to 100 K, and relaxed it. r²SCAN at 500 eV (PAW, Γ point, dipole correction) then relaxed it for up to 12 steps, towards 0.12 eV/Å. Atoms tagged 0 stayed where the potentials put them, and those tagged 2 moved as one body. The undoped stacks' and crystalline oxides' values were calculated beforehand in the DFT code, with the same PAW files. A threshold shift is the vacuum step of a blank, which is the same stack with a layer of HfO₂, less this stack's. In trials with P alone, no chain of bonds joined the silica to the hafnia in 3 of 16 cells. The shift of such a cell is that of two separate faces with the oxide between them, and not of a bonded gate stack.", "check_against_measurements": "This method missed its check: for six elements, differences between mean shifts were 0.32 V off, where 0.25 was allowed and predicting no change gives 0.44. That supports a large change's direction, and not its size. The other quantities are unchecked. No measured shift was compared for Ba. No measured shift was compared for P.", "limits": "There is no silicon channel, gate metal or fixed charge, and the layer was put at the interface by hand. The potentials have no explicit long-range electrostatics. PET-MAD's energies favour large dipoles more than r²SCAN's do, so it probably exaggerates differences between layers. The slab's free faces can set its gap. The melt's height is fixed by an assumed volume for each oxide, which the added thickness mostly repeats.", "note": "This is one small glass. Its step scatters from glass to glass by 0.6 to 1.2 V, depending on the layer, so only the mean of many is a prediction. A state's shares are as the DFT code divides it among the atoms, and another division would give other shares.", "zero_of_the_shifts": "The blank only adds HfO₂ to HfO₂, which should shift nothing, yet its vacuum step lies 0.26 ± 0.05 V from that of the stack with no layer, for an unknown cause. So the zero of these shifts is unsure by about that much, and those from the blank were mostly more negative than the measured ones.", "threshold_shift_of_all_cells_V": {"mean": -0.84, "standard_error": 0.082, "cells": 128, "mean_from_the_stack_with_no_layer": -0.575}, "r2SCAN": {"vacuum_step_hafnia_less_silica_eV": -1.472, "slab_gap_eV": 3.794, "highest_filled_state_shares": {"Si": 0.03, "O": 0.94, "Hf": 0.01, "Ba": 0.02, "P": 0.0}, "lowest_empty_state_shares": {"Si": 0.0, "O": 0.4, "Hf": 0.6, "Ba": 0.0, "P": 0.0}, "threshold_shift_V": -0.441, "largest_force_left_eV_per_angstrom": 0.098, "dopants": {"Ba": {"effective_coordination_number": 5.52, "oxygen_bond_angstrom": 2.714, "share_of_its_oxygens_on_Si": 0.26, "share_of_its_oxygens_on_Hf": 0.47}, "P": {"effective_coordination_number": 3.88, "oxygen_bond_angstrom": 1.539, "share_of_its_oxygens_on_Si": 0.06, "share_of_its_oxygens_on_Hf": 0.62}}, "Si_O_Si_bridges": 46, "oxygens_on_one_Si": 4, "O_O_bonds": 0}, "structure_from_the_learned_potentials": {"cell_angstrom": [10.5, 10.5, 30.0], "elements": "Si Si O O O O Si Si O Si Si Si O O Si O O O O O Si Si Si O Si Si O O Si Si O Si O O O O O Si Si O O O O O O O O O O O Si O Si O O O Si O O O Si O O O O O O O O Si Si O O O O O O O O Hf Hf O Hf Hf O O Hf O O Hf Hf O O O Hf O O O O O O O Hf O O Hf Hf Hf Hf O O Hf Hf O O O Hf Hf O O O O O O Hf O O Hf Hf O O O O Hf O O Hf O O O Hf O Hf O O Ba O O O O O O P O P O O Ba Ba Ba O O P P O O", "tags": "0101000101110111110101010110000011101111000110111011010110100001100110101222221122222221122112121212111111122221122122211121221212122111112211111111111111111111111111", "positions_angstrom": [[0.085, 1.847, 6.284], [1.016, 8.1, 9.304], [5.733, 1.923, 8.946], [1.679, 4.114, 11.544], [9.48, 2.924, 5.652], [9.494, 8.159, 6.224], [8.336, 3.964, 6.279], [0.911, 8.691, 12.392], [6.788, 7.422, 5.994], [3.296, 4.216, 11.256], [6.874, 1.522, 10.065], [1.123, 0.998, 13.229], [6.843, 3.628, 5.705], [3.656, 5.856, 11.358], [4.7, 7.16, 11.153], [4.096, 3.341, 12.423], [6.07, 6.431, 11.45], [7.127, 9.561, 12.774], [8.656, 5.58, 6.175], [8.134, 7.12, 12.896], [0.212, 9.227, 6.575], [0.3, 3.207, 11.4], [4.4, 2.756, 8.551], [7.748, 2.474, 14.012], [8.275, 7.118, 6.656], [8.803, 7.112, 9.701], [1.189, 8.756, 10.756], [4.267, 8.167, 5.212], [3.259, 9.254, 5.963], [3.869, 7.798, 8.331], [1.657, 8.867, 5.851], [5.261, 3.991, 5.966], [7.161, 2.506, 11.347], [8.37, 5.791, 10.555], [3.552, 9.201, 17.408], [4.216, 2.88, 5.341], [1.692, 10.002, 12.95], [5.708, 9.968, 12.001], [7.512, 5.978, 11.919], [3.682, 3.497, 9.836], [1.594, 2.156, 5.735], [10.28, 0.24, 6.088], [2.362, 7.375, 8.759], [4.732, 7.772, 9.668], [9.813, 9.145, 12.661], [8.092, 7.309, 8.276], [8.323, 1.539, 9.316], [0.716, 1.687, 11.784], [9.561, 3.576, 12.379], [3.715, 9.208, 7.533], [7.981, 3.159, 12.631], [8.357, 8.386, 10.626], [5.203, 6.975, 5.891], [7.32, 4.67, 12.813], [8.313, 3.641, 7.86], [4.767, 8.595, 11.999], [8.37, 8.613, 12.25], [0.012, 2.103, 7.885], [10.38, 6.951, 9.433], [4.516, 6.73, 7.331], [3.172, 1.799, 6.012], [5.078, 5.465, 5.266], [3.427, 1.845, 7.623], [0.111, 1.1, 14.436], [10.159, 3.44, 9.933], [3.462, 0.288, 5.455], [4.916, 3.97, 7.578], [2.52, 1.755, 13.71], [6.293, 0.085, 10.603], [9.313, 2.744, 8.754], [4.073, 1.954, 13.334], [0.502, 9.185, 8.193], [0.217, 1.035, 19.065], [4.287, 4.299, 22.975], [1.81, 2.544, 24.733], [4.62, 6.048, 24.786], [9.869, 2.541, 24.787], [1.811, 6.046, 24.733], [10.019, 9.979, 17.126], [9.383, 5.993, 19.391], [3.177, 9.545, 23.26], [7.059, 9.547, 24.731], [5.764, 7.794, 24.361], [0.513, 4.291, 24.362], [4.287, 0.796, 22.976], [1.759, 7.796, 22.774], [0.512, 7.792, 24.361], [2.618, 7.766, 19.091], [8.161, 0.95, 19.156], [0.515, 0.792, 24.362], [8.428, 9.544, 23.259], [10.23, 7.817, 19.2], [5.598, 6.118, 20.789], [9.539, 0.793, 22.974], [4.215, 2.545, 19.316], [7.01, 7.792, 22.774], [2.859, 0.849, 19.165], [1.81, 9.544, 24.733], [2.866, 9.522, 21.063], [7.061, 6.047, 24.734], [1.084, 4.118, 16.38], [2.899, 4.264, 19.166], [6.726, 4.301, 20.658], [8.186, 4.262, 19.294], [5.651, 2.546, 20.812], [1.271, 7.876, 20.686], [1.593, 4.296, 20.694], [3.176, 6.048, 23.26], [5.762, 0.795, 24.362], [4.619, 9.545, 24.786], [7.057, 2.544, 24.731], [4.134, 9.724, 19.431], [9.499, 9.797, 18.918], [9.87, 6.042, 24.784], [1.759, 4.295, 22.776], [7.475, 9.301, 17.899], [8.426, 2.542, 23.26], [8.427, 6.043, 23.259], [4.617, 2.548, 24.788], [8.097, 9.455, 20.988], [2.938, 2.567, 21.089], [4.687, 4.362, 15.607], [9.537, 4.291, 22.976], [8.13, 2.516, 21.169], [3.177, 2.547, 23.259], [7.009, 0.794, 22.775], [0.27, 4.278, 18.874], [5.762, 4.296, 24.363], [9.361, 2.539, 19.502], [7.007, 4.296, 22.777], [8.176, 6.135, 21.128], [1.76, 0.797, 22.775], [9.538, 7.794, 22.972], [6.771, 7.832, 20.747], [0.369, 5.974, 20.812], [2.916, 6.038, 21.071], [6.784, 0.75, 20.636], [5.366, 0.764, 19.097], [4.288, 7.797, 22.973], [9.869, 9.542, 24.786], [1.488, 0.874, 20.666], [0.354, 2.668, 20.933], [4.126, 5.867, 19.357], [5.558, 9.5, 20.914], [1.316, 7.338, 13.078], [8.217, 0.692, 15.652], [5.502, 8.017, 18.843], [9.544, 2.912, 17.277], [4.776, 2.004, 14.809], [4.824, 0.671, 12.657], [6.552, 7.31, 16.551], [7.633, 7.067, 18.87], [2.858, 7.819, 17.474], [1.689, 7.701, 16.572], [10.406, 4.193, 17.289], [6.374, 2.727, 16.577], [9.558, 5.485, 17.203], [1.588, 0.866, 16.579], [7.338, 4.936, 15.604], [2.304, 5.817, 14.748], [3.778, 6.578, 17.385], [3.951, 2.455, 17.172], [4.952, 2.945, 16.094], [6.787, 7.951, 17.862], [5.384, 4.318, 19.038], [0.356, 9.659, 20.726]]}, "structure_after_r2SCAN": {"cell_angstrom": [10.5, 10.5, 30.0], "elements": "Si Si O O O O Si Si O Si Si Si O O Si O O O O O Si Si Si O Si Si O O Si Si O Si O O O O O Si Si O O O O O O O O O O O Si O Si O O O Si O O O Si O O O O O O O O Si Si O O O O O O O O Hf Hf O Hf Hf O O Hf O O Hf Hf O O O Hf O O O O O O O Hf O O Hf Hf Hf Hf O O Hf Hf O O O Hf Hf O O O O O O Hf O O Hf Hf O O O O Hf O O Hf O O O Hf O Hf O O Ba O O O O O O P O P O O Ba Ba Ba O O P P O O", "tags": "0101000101110111110101010110000011101111000110111011010110100001100110101222221122222221122112121212111111122221122122211121221212122111112211111111111111111111111111", "positions_angstrom": [[0.085, 1.847, 6.284], [1.014, 8.097, 9.293], [5.733, 1.923, 8.946], [1.7, 4.155, 11.504], [9.48, 2.924, 5.652], [9.494, 8.159, 6.224], [8.336, 3.964, 6.279], [0.942, 8.711, 12.362], [6.788, 7.422, 5.994], [3.312, 4.254, 11.22], [6.898, 1.519, 10.026], [1.2, 1.04, 13.117], [6.843, 3.628, 5.705], [3.676, 5.889, 11.333], [4.72, 7.189, 11.142], [4.148, 3.403, 12.369], [6.085, 6.467, 11.475], [7.164, 9.557, 12.74], [8.656, 5.58, 6.175], [8.174, 7.112, 12.883], [0.212, 9.227, 6.575], [0.335, 3.236, 11.35], [4.4, 2.756, 8.551], [7.778, 2.433, 13.906], [8.275, 7.118, 6.656], [8.821, 7.101, 9.686], [1.171, 8.784, 10.726], [4.267, 8.167, 5.212], [3.259, 9.254, 5.963], [3.869, 7.798, 8.331], [1.657, 8.867, 5.851], [5.261, 3.991, 5.966], [7.185, 2.544, 11.27], [8.361, 5.788, 10.529], [3.814, 9.44, 17.179], [4.216, 2.88, 5.341], [1.731, 10.029, 12.884], [5.753, 9.98, 11.961], [7.529, 5.983, 11.902], [3.678, 3.509, 9.814], [1.594, 2.156, 5.735], [10.28, 0.24, 6.088], [2.362, 7.375, 8.759], [4.752, 7.785, 9.654], [9.844, 9.146, 12.685], [8.092, 7.309, 8.276], [8.346, 1.515, 9.282], [0.79, 1.714, 11.673], [9.6, 3.58, 12.339], [3.715, 9.208, 7.533], [8.015, 3.164, 12.556], [8.412, 8.381, 10.619], [5.203, 6.975, 5.891], [7.358, 4.667, 12.781], [8.313, 3.641, 7.86], [4.786, 8.629, 11.978], [8.414, 8.605, 12.238], [0.012, 2.103, 7.885], [10.395, 6.931, 9.415], [4.516, 6.73, 7.331], [3.172, 1.799, 6.012], [5.078, 5.465, 5.266], [3.427, 1.845, 7.623], [0.186, 1.208, 14.31], [10.16, 3.48, 9.902], [3.462, 0.288, 5.455], [4.916, 3.97, 7.578], [2.606, 1.77, 13.614], [6.347, 0.073, 10.563], [9.313, 2.744, 8.754], [4.154, 2.006, 13.25], [0.502, 9.185, 8.193], [0.433, 1.265, 18.845], [4.5, 4.538, 22.749], [2.023, 2.782, 24.506], [4.832, 6.287, 24.56], [10.082, 2.78, 24.561], [2.024, 6.285, 24.507], [10.267, 10.123, 16.948], [9.628, 6.218, 19.172], [3.39, 9.784, 23.033], [7.272, 9.786, 24.505], [5.977, 8.033, 24.135], [0.726, 4.529, 24.136], [4.5, 1.035, 22.75], [1.972, 8.035, 22.548], [0.725, 8.031, 24.135], [2.84, 8.009, 18.846], [8.379, 1.174, 18.932], [0.728, 1.03, 24.136], [8.64, 9.783, 23.033], [10.454, 8.038, 19.012], [5.821, 6.364, 20.572], [9.752, 1.032, 22.748], [4.435, 2.783, 19.115], [7.222, 8.031, 22.548], [3.08, 1.068, 18.958], [2.023, 9.782, 24.506], [3.093, 9.738, 20.844], [7.274, 6.286, 24.508], [1.35, 4.28, 16.205], [3.128, 4.52, 18.95], [6.951, 4.547, 20.43], [8.41, 4.495, 19.068], [5.876, 2.789, 20.598], [1.506, 8.098, 20.468], [1.819, 4.529, 20.471], [3.389, 6.286, 23.034], [5.975, 1.033, 24.136], [4.832, 9.783, 24.56], [7.27, 2.782, 24.505], [4.357, 9.955, 19.208], [9.729, 10.016, 18.73], [10.083, 6.281, 24.558], [1.972, 4.534, 22.55], [7.707, 9.485, 17.717], [8.639, 2.78, 23.034], [8.64, 6.281, 23.033], [4.83, 2.787, 24.562], [8.326, 9.684, 20.768], [3.157, 2.803, 20.868], [4.957, 4.505, 15.421], [9.75, 4.529, 22.75], [8.35, 2.749, 20.939], [3.39, 2.786, 23.033], [7.222, 1.033, 22.549], [0.506, 4.492, 18.667], [5.975, 4.535, 24.137], [9.578, 2.764, 19.275], [7.22, 4.535, 22.55], [8.406, 6.366, 20.904], [1.972, 1.036, 22.548], [9.751, 8.032, 22.746], [7.006, 8.064, 20.519], [0.598, 6.193, 20.601], [3.135, 6.3, 20.842], [7.002, 0.989, 20.406], [5.583, 1.001, 18.892], [4.501, 8.035, 22.747], [10.082, 9.781, 24.56], [1.704, 1.109, 20.442], [0.573, 2.903, 20.712], [4.355, 6.117, 19.137], [5.786, 9.723, 20.68], [1.388, 7.359, 13.012], [8.374, 0.645, 15.454], [5.733, 8.22, 18.611], [9.75, 3.164, 17.061], [4.866, 2.112, 14.708], [4.896, 0.709, 12.599], [6.799, 7.513, 16.319], [7.852, 7.236, 18.635], [3.103, 8.069, 17.234], [1.942, 7.964, 16.325], [10.658, 4.411, 17.088], [6.541, 2.81, 16.44], [9.853, 5.726, 16.985], [1.777, 1.083, 16.383], [7.604, 5.002, 15.534], [2.616, 5.972, 14.643], [4.005, 6.813, 17.146], [4.111, 2.688, 17.014], [5.145, 3.087, 15.934], [7.02, 8.136, 17.64], [5.611, 4.562, 18.821], [0.59, 9.889, 20.512]]}, "run_times": ["melt and quench of 2 cells with the learned potential PET-MAD, 64 runs (166 atoms): 2,567 to 7,205 s each on 4 vCPUs (AMD EPYC, Intel Xeon).", "r²SCAN relaxation, 128 runs (166 atoms): 124 to 1,775 s each on 16 vCPUs (AMD EPYC, Intel Xeon).", "HSE06 single point, 4 runs (166 atoms): 391 to 830 s each on 16 vCPUs (AMD EPYC)."]}